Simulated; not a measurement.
{"formula": "PaCl3", "space_group": "Cmcm", "property": "a calculation that gave no result", "of": {"calculation": "harmonic phonons", "settings": {"functional": "r2SCAN", "listed": true}}, "method": {"name": "harmonic phonons, for the crystal as relaxed in r²SCAN+rVV10", "program": "dft"}, "notes": ["The remaining notes are on the crystal's structure and ground state.", "Few compounds of Pa have been made, so a missing competing phase is likelier than usual.", "A partly filled 5f shell has several states in r²SCAN, and a calculation can end in one that is up to 0.1 eV per atom above the lowest, with another gap and another ranking of the magnetic orders.", "r²SCAN puts the filled 5f levels of protactinium too high and the empty ones too low, so the real gap may be much wider than r²SCAN's, as it was by 1.5 to 2 eV in our tests of three dioxides.", "The ground state's two gaps alone don't show whether spin–orbit coupling has inverted the bands.", "r²SCAN+rVV10 can choose the wrong magnetic order, or give one to a crystal that really has none."], "caution": "Some of these results are doubtful; see the notes after them.", "structure": {"cell": {"a": 8.827, "b": 14.171, "c": 3.714}, "sites": [["Pa", "4c", 0, 0.2417, 0.25], ["Cl", "4c", 0, 0.8995, 0.25], ["Cl", "8g", 0.1868, 0.6556, 0.25]], "relaxed_in": "r²SCAN+rVV10", "starting_structure": "a calculated one from the Alexandria database"}, "ground_state": {"method": "r²SCAN+rVV10", "program": "dft", "energy_above_hull_meV_per_atom": 34, "magnetic_order": "antiferromagnetic"}, "notes_on_the_results": {"notes": ["The spectrum isn't settled, since in the runs for the forces the crystal didn't keep the energy or the gap with which it relaxed.", "The remaining notes are on the crystal's structure and ground state.", "The crystal lies 34 meV per atom above another structure of this formula, one built by analogy with a form of CeCl₃, in space group P6_3/m.", "The ground state's moments on protactinium are the spins alone, without the orbital moments that spin–orbit coupling brings. The real moments on protactinium, and their order, may be quite different, or they may vanish."]}, "run_times": {"this_calculation": ["r²SCAN+rVV10 single point (16 atoms, 128 k-points, spin-polarised): 2.5 min on 16 vCPUs (Intel Xeon)."]}}